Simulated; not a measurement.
{"material": "amorphous Al₀.₉Mg₀.₁O₁.₂₄N₀.₁₄ on GaN", "family": "amorphous insulators on GaN and silicon carbide", "design": {"channel": "GaN", "host": "Al", "guest": "Mg", "share": 0.1, "nitrogen": 0.1}, "what": "one periodic stack of amorphous Al₀.₉Mg₀.₁O₁.₂₄N₀.₁₄ and GaN(0001), with two interfaces", "formula": "Al51Ga120Mg6H18N129O78", "method": "Quenched from the melt with the learned potential PET-MAD, and partly relaxed in r²SCAN with the channel's inner planes held. The barriers use this stack's line-up, HSE06 edges for the channel, and dielectric-dependent PBE0 edges for the vibrating glass. The channel is two mirrored halves, whose backs are capped with hydrogen and face each other across a gap.", "check_against_measurements": {"summary": "Barriers for holes were compared with 18 photoemission values from three groups, mostly of simple oxides on GaN. A change of insulator within one group's values was 0.63 eV off, against 1.03 eV for predicting no change, but among the metal oxides alone it was hardly better than predicting no change. Barriers for electrons failed the same check (1.6 eV off, no better than no change), and oxynitrides, the interface's own dipole and the other properties are unchecked.", "properties": {"barrier for holes": {"bar": "missed, with an error in a change of 0.63 eV, where 0.5 was allowed and predicting no change gives 1.03", "least_change_taken_as_resolved": "0.65 eV"}}, "failed": {"barrier for electrons": "an error in a change of 1.63 eV, against a bar of 0.50 and 1.60 for predicting no change"}}, "known_limit": "Against 12 measured cases on GaN and SiC, ten of this method's conduction edges were within about 0.8 eV, as often high as low. MgO's was about 3 eV too low, and that of an oxide of Al and Ti 1.5 eV too high. So a change in the barrier for electrons between insulators was no better than predicting none.", "caveats": ["By our own rule, a cell is partly crystallised if its cations' strongest Bragg peak is over half a perfect crystal's. Glassy ones have 0.15 to 0.4 of it, and some lie between.", "The hybrid's gaps of these glasses can miss those of real films by about 2 eV either way. Silica's is 9.9 eV against a measured 8.9 (Afanas'ev and Stesmans, 2000), and MgO's barriers on GaN are 2.3 eV for holes and 0.1 for electrons, against a measured 1.2 and 2.8 (Supardan and colleagues, 2019)."], "against_photoemission": "This very pair wasn't compared. In the check's Al₂O₃ on GaN, the insulator's conduction edge over the channel's valence edge is 0.13 eV above the median of 3 series of measurements (whose values span 0.8 eV), and the barrier for holes is within 0.1 eV of the median of 2 series of measurements (whose values span 0.8 eV). Nitrogen moves the valence edge, and this design may miss by another amount.", "quench_ps": 13.8, "partly_crystallised": false, "strongest_bragg_peak_of_the_cations": 0.234, "barriers_ev": {"electrons": 1.589, "holes": 1.717}, "r2scan_gap_at_one_k_point_ev": 2.227, "largest_force_left_ev_angstrom": 0.029, "structure_from_learned_potential": {"lattice_angstrom": [[9.567, 5.524, 0.0], [-9.567, 5.524, 0.0], [0.0, 0.0, 45.751]], "sites_fractional": [["Ga", 0.0075, 0.5091, 0.6124], ["Ga", 0.1713, 0.8363, 0.6104], ["Ga", 0.9979, 0.9965, 0.6136], ["Ga", 0.1658, 0.3378, 0.6186], ["Ga", 0.3361, 0.6667, 0.614], ["Ga", 0.3368, 0.1723, 0.613], ["Ga", 0.5022, 0.5063, 0.6133], ["Ga", 0.6689, 0.8346, 0.6128], ["Ga", 0.5027, 0.0072, 0.614], ["Ga", 0.6717, 0.3376, 0.6128], ["Ga", 0.8335, 0.6661, 0.6107], ["Ga", 0.8316, 0.1658, 0.6117], ["N", 0.1746, 0.6708, 0.5981], ["N", 0.3373, 0.0066, 0.5983], ["N", 0.165, 0.1692, 0.6015], ["N", 0.3302, 0.4984, 0.5999], ["N", 0.5015, 0.8375, 0.6007], ["N", 0.5049, 0.3391, 0.5999], ["N", 0.6681, 0.6684, 0.5978], ["N", 0.8347, 0.0006, 0.5988], ["N", 0.6678, 0.17, 0.5986], ["N", 0.8368, 0.5016, 0.5982], ["N", 0.0021, 0.8334, 0.5986], ["N", 0.0007, 0.3363, 0.6005], ["Ga", 0.1681, 0.6668, 0.5559], ["Ga", 0.3346, 0.0015, 0.5562], ["Ga", 0.1663, 0.1678, 0.5578], ["Ga", 0.3319, 0.4991, 0.5573], ["Ga", 0.4997, 0.8338, 0.5572], ["Ga", 0.5009, 0.3344, 0.5568], ["Ga", 0.6662, 0.6664, 0.5559], ["Ga", 0.8335, 0.9997, 0.5563], ["Ga", 0.6665, 0.1669, 0.5563], ["Ga", 0.8338, 0.4998, 0.556], ["Ga", 0.0004, 0.8337, 0.556], ["Ga", 0.0012, 0.334, 0.5573], ["N", 0.0, 0.5, 0.5425], ["N", 0.1667, 0.8333, 0.5425], ["N", 0.0, 0.0, 0.5425], ["N", 0.1667, 0.3333, 0.5425], ["N", 0.3333, 0.6667, 0.5425], ["N", 0.3333, 0.1667, 0.5425], ["N", 0.5, 0.5, 0.5425], ["N", 0.6667, 0.8333, 0.5425], ["N", 0.5, 0.0, 0.5425], ["N", 0.6667, 0.3333, 0.5425], ["N", 0.8333, 0.6667, 0.5425], ["N", 0.8333, 0.1667, 0.5425], ["Ga", 0.0, 0.5, 0.4997], ["Ga", 0.1667, 0.8333, 0.4997], ["Ga", 0.0, 0.0, 0.4997], ["Ga", 0.1667, 0.3333, 0.4997], ["Ga", 0.3333, 0.6667, 0.4997], ["Ga", 0.3333, 0.1667, 0.4997], ["Ga", 0.5, 0.5, 0.4997], ["Ga", 0.6667, 0.8333, 0.4997], ["Ga", 0.5, 0.0, 0.4997], ["Ga", 0.6667, 0.3333, 0.4997], ["Ga", 0.8333, 0.6667, 0.4997], ["Ga", 0.8333, 0.1667, 0.4997], ["N", 0.1667, 0.6667, 0.4857], ["N", 0.3333, 1.0, 0.4857], ["N", 0.1667, 0.1667, 0.4857], ["N", 0.3333, 0.5, 0.4857], ["N", 0.5, 0.8333, 0.4857], ["N", 0.5, 0.3333, 0.4857], ["N", 0.6667, 0.6667, 0.4857], ["N", 0.8333, 1.0, 0.4857], ["N", 0.6667, 0.1667, 0.4857], ["N", 0.8333, 0.5, 0.4857], ["N", 0.0, 0.8333, 0.4857], ["N", 1.0, 0.3333, 0.4857], ["Ga", 0.1667, 0.6667, 0.443], ["Ga", 0.3333, 1.0, 0.443], ["Ga", 0.1667, 0.1667, 0.443], ["Ga", 0.3333, 0.5, 0.443], ["Ga", 0.5, 0.8333, 0.443], ["Ga", 0.5, 0.3333, 0.443], ["Ga", 0.6667, 0.6667, 0.443], ["Ga", 0.8333, 1.0, 0.443], ["Ga", 0.6667, 0.1667, 0.443], ["Ga", 0.8333, 0.5, 0.443], ["Ga", 0.0, 0.8333, 0.443], ["Ga", 1.0, 0.3333, 0.443], ["N", 0.0, 0.5, 0.429], ["N", 0.1667, 0.8333, 0.429], ["N", 0.0, 0.0, 0.429], ["N", 0.1667, 0.3333, 0.429], ["N", 0.3333, 0.6667, 0.429], ["N", 0.3333, 0.1667, 0.429], ["N", 0.5, 0.5, 0.429], ["N", 0.6667, 0.8333, 0.429], ["N", 0.5, 0.0, 0.429], ["N", 0.6667, 0.3333, 0.429], ["N", 0.8333, 0.6667, 0.429], ["N", 0.8333, 0.1667, 0.429], ["Ga", 0.0, 0.5, 0.3862], ["Ga", 0.1667, 0.8333, 0.3862], ["Ga", 0.0, 0.0, 0.3862], ["Ga", 0.1667, 0.3333, 0.3862], ["Ga", 0.3333, 0.6667, 0.3862], ["Ga", 0.3333, 0.1667, 0.3862], ["Ga", 0.5, 0.5, 0.3862], ["Ga", 0.6667, 0.8333, 0.3862], ["Ga", 0.5, 0.0, 0.3862], ["Ga", 0.6667, 0.3333, 0.3862], ["Ga", 0.8333, 0.6667, 0.3862], ["Ga", 0.8333, 0.1667, 0.3862], ["N", 0.1667, 0.6667, 0.3722], ["N", 0.3333, 1.0, 0.3722], ["N", 0.1667, 0.1667, 0.3722], ["N", 0.3333, 0.5, 0.3722], ["N", 0.5, 0.8333, 0.3722], ["N", 0.5, 0.3333, 0.3722], ["N", 0.6667, 0.6667, 0.3722], ["N", 0.8333, 1.0, 0.3722], ["N", 0.6667, 0.1667, 0.3722], ["N", 0.8333, 0.5, 0.3722], ["N", 0.0, 0.8333, 0.3722], ["N", 1.0, 0.3333, 0.3722], ["H", 0.3333, 1.0, 0.3499], ["H", 0.1667, 0.1667, 0.3499], ["H", 0.3333, 0.5, 0.3499], ["H", 0.5, 0.8333, 0.3499], ["H", 0.6667, 0.6667, 0.3499], ["H", 0.6667, 0.1667, 0.3499], ["H", 0.8333, 0.5, 0.3499], ["H", 0.0, 0.8333, 0.3499], ["H", 1.0, 0.3333, 0.3499], ["Ga", 0.007, 0.5112, 0.9991], ["Ga", 0.1648, 0.8349, 0.0005], ["Ga", 0.996, 0.9983, 0.9998], ["Ga", 0.1649, 0.3339, 0.0077], ["Ga", 0.3346, 0.678, 0.9988], ["Ga", 0.3296, 0.1644, 0.999], ["Ga", 0.4923, 0.498, 0.998], ["Ga", 0.6656, 0.8373, 0.9983], ["Ga", 0.5018, 0.003, 0.001], ["Ga", 0.6632, 0.3373, 0.9995], ["Ga", 0.8317, 0.6616, 0.9986], ["Ga", 0.8323, 0.1686, 0.0011], ["N", 0.1702, 0.6729, 0.0149], ["N", 0.3326, 0.0007, 0.0143], ["N", 0.1661, 0.1675, 0.0148], ["N", 0.3314, 0.5063, 0.0124], ["N", 0.5017, 0.8358, 0.0145], ["N", 0.4931, 0.3341, 0.0138], ["N", 0.6636, 0.6661, 0.0114], ["N", 0.8306, 0.001, 0.0141], ["N", 0.668, 0.1726, 0.0139], ["N", 0.8341, 0.4983, 0.0141], ["N", 0.9949, 0.8299, 0.0138], ["N", 0.9999, 0.3385, 0.0145], ["Ga", 0.1673, 0.6676, 0.0569], ["Ga", 0.3332, 0.9998, 0.0567], ["Ga", 0.167, 0.1649, 0.0576], ["Ga", 0.3357, 0.5032, 0.057], ["Ga", 0.5007, 0.8339, 0.0567], ["Ga", 0.499, 0.3332, 0.0563], ["Ga", 0.667, 0.6671, 0.0555], ["Ga", 0.8327, 0.9995, 0.0566], ["Ga", 0.6666, 0.1678, 0.0567], ["Ga", 0.8334, 0.4997, 0.0564], ["Ga", 0.9991, 0.8321, 0.0564], ["Ga", 0.9982, 0.3343, 0.0576], ["N", 0.0, 0.5, 0.0708], ["N", 0.1667, 0.8333, 0.0708], ["N", 0.0, 0.0, 0.0708], ["N", 0.1667, 0.3333, 0.0708], ["N", 0.3333, 0.6667, 0.0708], ["N", 0.3333, 0.1667, 0.0708], ["N", 0.5, 0.5, 0.0708], ["N", 0.6667, 0.8333, 0.0708], ["N", 0.5, 0.0, 0.0708], ["N", 0.6667, 0.3333, 0.0708], ["N", 0.8333, 0.6667, 0.0708], ["N", 0.8333, 0.1667, 0.0708], ["Ga", 0.0, 0.5, 0.1135], ["Ga", 0.1667, 0.8333, 0.1135], ["Ga", 0.0, 0.0, 0.1135], ["Ga", 0.1667, 0.3333, 0.1135], ["Ga", 0.3333, 0.6667, 0.1135], ["Ga", 0.3333, 0.1667, 0.1135], ["Ga", 0.5, 0.5, 0.1135], ["Ga", 0.6667, 0.8333, 0.1135], ["Ga", 0.5, 0.0, 0.1135], ["Ga", 0.6667, 0.3333, 0.1135], ["Ga", 0.8333, 0.6667, 0.1135], ["Ga", 0.8333, 0.1667, 0.1135], ["N", 0.1667, 0.6667, 0.1275], ["N", 0.3333, 1.0, 0.1275], ["N", 0.1667, 0.1667, 0.1275], ["N", 0.3333, 0.5, 0.1275], ["N", 0.5, 0.8333, 0.1275], ["N", 0.5, 0.3333, 0.1275], ["N", 0.6667, 0.6667, 0.1275], ["N", 0.8333, 1.0, 0.1275], ["N", 0.6667, 0.1667, 0.1275], ["N", 0.8333, 0.5, 0.1275], ["N", 0.0, 0.8333, 0.1275], ["N", 1.0, 0.3333, 0.1275], ["Ga", 0.1667, 0.6667, 0.1703], ["Ga", 0.3333, 1.0, 0.1703], ["Ga", 0.1667, 0.1667, 0.1703], ["Ga", 0.3333, 0.5, 0.1703], ["Ga", 0.5, 0.8333, 0.1703], ["Ga", 0.5, 0.3333, 0.1703], ["Ga", 0.6667, 0.6667, 0.1703], ["Ga", 0.8333, 1.0, 0.1703], ["Ga", 0.6667, 0.1667, 0.1703], ["Ga", 0.8333, 0.5, 0.1703], ["Ga", 0.0, 0.8333, 0.1703], ["Ga", 1.0, 0.3333, 0.1703], ["N", 0.0, 0.5, 0.1843], ["N", 0.1667, 0.8333, 0.1843], ["N", 0.0, 0.0, 0.1843], ["N", 0.1667, 0.3333, 0.1843], ["N", 0.3333, 0.6667, 0.1843], ["N", 0.3333, 0.1667, 0.1843], ["N", 0.5, 0.5, 0.1843], ["N", 0.6667, 0.8333, 0.1843], ["N", 0.5, 0.0, 0.1843], ["N", 0.6667, 0.3333, 0.1843], ["N", 0.8333, 0.6667, 0.1843], ["N", 0.8333, 0.1667, 0.1843], ["Ga", 0.0, 0.5, 0.2271], ["Ga", 0.1667, 0.8333, 0.2271], ["Ga", 0.0, 0.0, 0.2271], ["Ga", 0.1667, 0.3333, 0.2271], ["Ga", 0.3333, 0.6667, 0.2271], ["Ga", 0.3333, 0.1667, 0.2271], ["Ga", 0.5, 0.5, 0.2271], ["Ga", 0.6667, 0.8333, 0.2271], ["Ga", 0.5, 0.0, 0.2271], ["Ga", 0.6667, 0.3333, 0.2271], ["Ga", 0.8333, 0.6667, 0.2271], ["Ga", 0.8333, 0.1667, 0.2271], ["N", 0.1667, 0.6667, 0.2411], ["N", 0.3333, 1.0, 0.2411], ["N", 0.1667, 0.1667, 0.2411], ["N", 0.3333, 0.5, 0.2411], ["N", 0.5, 0.8333, 0.2411], ["N", 0.5, 0.3333, 0.2411], ["N", 0.6667, 0.6667, 0.2411], ["N", 0.8333, 1.0, 0.2411], ["N", 0.6667, 0.1667, 0.2411], ["N", 0.8333, 0.5, 0.2411], ["N", 0.0, 0.8333, 0.2411], ["N", 1.0, 0.3333, 0.2411], ["H", 0.3333, 1.0, 0.2634], ["H", 0.1667, 0.1667, 0.2634], ["H", 0.3333, 0.5, 0.2634], ["H", 0.5, 0.8333, 0.2634], ["H", 0.6667, 0.6667, 0.2634], ["H", 0.6667, 0.1667, 0.2634], ["H", 0.8333, 0.5, 0.2634], ["H", 0.0, 0.8333, 0.2634], ["H", 1.0, 0.3333, 0.2634], ["Al", 0.7236, 0.1616, 0.8343], ["O", 0.6156, 0.7557, 0.852], ["O", 0.4855, 0.516, 0.6527], ["Mg", 0.8269, 0.8527, 0.8357], ["O", 0.8064, 0.1435, 0.6522], ["O", 0.4759, 0.4857, 0.9565], ["O", 0.151, 0.8287, 0.9592], ["Al", 0.8056, 0.4792, 0.7659], ["Al", 0.1456, 0.8168, 0.8179], ["Mg", 0.4511, 0.3091, 0.8784], ["O", 0.7582, 0.4543, 0.8035], ["Al", 0.1855, 0.3865, 0.8964], ["O", 0.8774, 0.3064, 0.6931], ["Al", 0.2485, 0.566, 0.8159], ["O", 0.279, 0.6356, 0.7528], ["O", 0.0293, 0.2885, 0.8735], ["O", 0.8625, 0.0136, 0.9111], ["Al", 0.9909, 0.6856, 0.8773], ["Al", 0.4346, 0.5384, 0.9204], ["Al", 0.2122, 0.7152, 0.6716], ["Al", 0.2122, 0.4667, 0.6886], ["O", 0.3104, 0.1251, 0.9592], ["O", 0.7776, 0.2839, 0.8659], ["O", 0.1417, 0.6712, 0.8011], ["Al", 0.3386, 0.1242, 0.8215], ["Al", 0.2413, 0.9434, 0.7251], ["O", 0.87, 0.6399, 0.9062], ["O", 0.3768, 0.4955, 0.8219], ["O", 0.5138, 0.0544, 0.6538], ["O", 0.3489, 0.7251, 0.9588], ["O", 0.6654, 0.7986, 0.652], ["Al", 0.4518, 0.7347, 0.7675], ["Al", 0.5948, 0.3006, 0.7977], ["Al", 0.737, 0.7263, 0.7761], ["Al", 0.6449, 0.7949, 0.7227], ["Al", 0.4603, 0.9234, 0.8171], ["O", 0.8207, 0.645, 0.7558], ["O", 0.6429, 0.319, 0.7596], ["N", 0.1407, 0.3327, 0.6599], ["Al", 0.9702, 0.3326, 0.7839], ["O", 0.5707, 0.1749, 0.8232], ["O", 0.8186, 0.6445, 0.6516], ["O", 0.98, 0.1087, 0.6986], ["Al", 0.6376, 0.4948, 0.9425], ["Al", 0.7975, 0.7736, 0.6701], ["O", 0.5261, 0.8075, 0.7], ["Al", 0.8589, 0.5201, 0.6666], ["Al", 0.5933, 0.887, 0.8684], ["Al", 0.5274, 0.2269, 0.7297], ["O", 0.1266, 0.8275, 0.857], ["O", 0.1879, 0.1467, 0.8065], ["O", 0.2126, 0.8535, 0.6498], ["O", 0.3493, 0.4018, 0.7584], ["Al", 0.1276, 0.6502, 0.7631], ["Mg", 0.3996, 0.3457, 0.676], ["Al", 0.4906, 0.8758, 0.9394], ["Al", 0.983, 0.4477, 0.7164], ["O", 0.1409, 0.9697, 0.9077], ["Al", 0.2025, 0.7186, 0.9386], ["N", 0.6291, 0.6505, 0.9153], ["N", 0.965, 0.4733, 0.7574], ["O", 0.0941, 0.6528, 0.9055], ["N", 0.0101, 0.0062, 0.96], ["O", 0.3457, 0.8661, 0.9145], ["O", 0.5001, 0.3595, 0.7146], ["Mg", 0.4997, 0.9534, 0.7173], ["Al", 0.1405, 0.9949, 0.8709], ["Al", 0.1501, 0.9834, 0.9448], ["O", 0.63, 0.4145, 0.9052], ["N", 0.0439, 0.5359, 0.9583], ["O", 0.4057, 0.7409, 0.8046], ["O", 0.6465, 0.8556, 0.9585], ["N", 0.5727, 0.6699, 0.7546], ["Al", 0.9499, 0.0993, 0.7367], ["N", 0.4396, 0.8947, 0.8573], ["Al", 0.923, 0.568, 0.9342], ["O", 0.599, 0.1558, 0.7053], ["O", 0.6209, 0.3377, 0.9604], ["Mg", 0.487, 0.1568, 0.9439], ["Al", 0.9689, 0.3593, 0.9428], ["O", 0.3512, 0.1734, 0.6534], ["Al", 0.483, 0.4968, 0.7315], ["O", 0.9954, 0.0112, 0.8583], ["O", 0.6482, 0.0143, 0.8069], ["O", 0.8758, 0.1936, 0.9612], ["Al", 0.2963, 0.3387, 0.7966], ["Al", 0.7276, 0.997, 0.7736], ["Al", 0.7028, 0.2998, 0.8981], ["O", 0.5507, 0.9097, 0.7568], ["O", 0.7813, 0.9473, 0.7374], ["O", 0.8904, 0.5506, 0.7051], ["O", 0.9216, 0.5417, 0.8515], ["O", 0.1058, 0.3677, 0.7233], ["O", 0.0198, 0.8519, 0.8042], ["O", 0.6632, 0.6797, 0.6981], ["Al", 0.4007, 0.003, 0.8829], ["Al", 0.9676, 0.4029, 0.8522], ["O", 0.1074, 0.779, 0.7411], ["Al", 0.5079, 0.6712, 0.674], ["O", 0.3341, 0.6632, 0.6562], ["O", 0.6055, 0.4891, 0.8547], ["O", 0.8909, 0.2954, 0.8188], ["O", 0.6974, 0.6466, 0.8105], ["Al", 0.9192, 0.099, 0.8756], ["O", 0.5372, 0.1478, 0.9028], ["O", 0.2953, 0.5682, 0.9081], ["O", 0.3432, 0.3785, 0.8982], ["O", 0.719, 0.354, 0.6537], ["O", 0.3802, 0.515, 0.7024], ["O", 0.3133, 0.8765, 0.6976], ["O", 0.5215, 0.0192, 0.9612], ["O", 0.9308, 0.8278, 0.7009], ["O", 0.5853, 0.8751, 0.907], ["O", 0.9573, 0.9433, 0.6528], ["O", 0.8489, 0.3819, 0.9214], ["Al", 0.7102, 0.8408, 0.9239], ["O", 0.0793, 0.2968, 0.9284], ["O", 0.0246, 0.5708, 0.651], ["O", 0.1634, 0.5384, 0.8506], ["Mg", 0.2716, 0.7001, 0.8803], ["O", 0.3168, 0.9583, 0.8085], ["O", 0.4379, 0.2955, 0.8039], ["O", 0.2084, 0.0303, 0.6963], ["O", 0.1454, 0.5802, 0.6987], ["Al", 0.7817, 0.5626, 0.8339], ["Al", 0.9631, 0.116, 0.9413], ["Al", 0.9615, 0.2253, 0.6745], ["N", 0.3272, 0.11, 0.8617], ["O", 0.0623, 0.051, 0.7521], ["Al", 0.3367, 0.0143, 0.6684], ["Al", 0.7116, 0.598, 0.8877], ["Al", 0.6893, 0.1937, 0.6715], ["Al", 0.549, 0.5947, 0.8342], ["Al", 0.0434, 0.998, 0.6867], ["O", 0.8824, 0.1691, 0.7649], ["O", 0.8263, 0.9099, 0.791], ["O", 0.7569, 0.0404, 0.8579], ["O", 0.8415, 0.7094, 0.8589], ["Al", 0.039, 0.004, 0.7885], ["N", 0.1565, 0.4044, 0.7906], ["Al", 0.9336, 0.7066, 0.7245], ["O", 0.8091, 0.6045, 0.9592], ["O", 0.3906, 0.0658, 0.7425], ["Al", 0.2197, 0.4486, 0.7528]]}, "structure_after_r2scan": {"lattice_angstrom": [[9.567, 5.524, 0.0], [-9.567, 5.524, 0.0], [0.0, 0.0, 45.751]], "sites_fractional": [["Ga", 0.0074, 0.5069, 0.6123], ["Ga", 0.1712, 0.8337, 0.6107], ["Ga", 0.9979, 0.9942, 0.6139], ["Ga", 0.1645, 0.335, 0.6188], ["Ga", 0.3365, 0.665, 0.614], ["Ga", 0.3364, 0.1695, 0.6134], ["Ga", 0.5015, 0.5037, 0.6132], ["Ga", 0.6688, 0.8326, 0.613], ["Ga", 0.5026, 0.0052, 0.6141], ["Ga", 0.6718, 0.3353, 0.6129], ["Ga", 0.8331, 0.6641, 0.6107], ["Ga", 0.8315, 0.1638, 0.6119], ["N", 0.1746, 0.6688, 0.5981], ["N", 0.3371, 0.0043, 0.5985], ["N", 0.165, 0.1668, 0.6016], ["N", 0.3298, 0.4966, 0.5999], ["N", 0.5019, 0.8361, 0.6006], ["N", 0.5047, 0.3366, 0.6001], ["N", 0.668, 0.6665, 0.5979], ["N", 0.8349, 0.9987, 0.599], ["N", 0.6678, 0.1682, 0.5987], ["N", 0.8365, 0.4997, 0.5983], ["N", 0.0021, 0.8314, 0.5988], ["N", 0.0001, 0.3342, 0.6005], ["Ga", 0.1682, 0.6667, 0.556], ["Ga", 0.3346, 0.0013, 0.5563], ["Ga", 0.1663, 0.1676, 0.558], ["Ga", 0.3317, 0.4988, 0.5573], ["Ga", 0.4998, 0.8337, 0.5573], ["Ga", 0.5008, 0.3341, 0.557], ["Ga", 0.6662, 0.6663, 0.556], ["Ga", 0.8336, 0.9995, 0.5565], ["Ga", 0.6665, 0.1668, 0.5564], ["Ga", 0.8337, 0.4996, 0.556], ["Ga", 0.0003, 0.8335, 0.5562], ["Ga", 0.0011, 0.3337, 0.5574], ["N", 0.0, 0.5, 0.5425], ["N", 0.1667, 0.8333, 0.5425], ["N", 0.0, 0.0, 0.5425], ["N", 0.1667, 0.3333, 0.5425], ["N", 0.3333, 0.6667, 0.5425], ["N", 0.3333, 0.1667, 0.5425], ["N", 0.5, 0.5, 0.5425], ["N", 0.6667, 0.8333, 0.5425], ["N", 0.5, 0.0, 0.5425], ["N", 0.6667, 0.3333, 0.5425], ["N", 0.8333, 0.6667, 0.5425], ["N", 0.8333, 0.1667, 0.5425], ["Ga", 0.0, 0.5, 0.4997], ["Ga", 0.1667, 0.8333, 0.4997], ["Ga", 0.0, 0.0, 0.4997], ["Ga", 0.1667, 0.3333, 0.4997], ["Ga", 0.3333, 0.6667, 0.4997], ["Ga", 0.3333, 0.1667, 0.4997], ["Ga", 0.5, 0.5, 0.4997], ["Ga", 0.6667, 0.8333, 0.4997], ["Ga", 0.5, 0.0, 0.4997], ["Ga", 0.6667, 0.3333, 0.4997], ["Ga", 0.8333, 0.6667, 0.4997], ["Ga", 0.8333, 0.1667, 0.4997], ["N", 0.1667, 0.6667, 0.4857], ["N", 0.3333, 1.0, 0.4857], ["N", 0.1667, 0.1667, 0.4857], ["N", 0.3333, 0.5, 0.4857], ["N", 0.5, 0.8333, 0.4857], ["N", 0.5, 0.3333, 0.4857], ["N", 0.6667, 0.6667, 0.4857], ["N", 0.8333, 1.0, 0.4857], ["N", 0.6667, 0.1667, 0.4857], ["N", 0.8333, 0.5, 0.4857], ["N", 0.0, 0.8333, 0.4857], ["N", 1.0, 0.3333, 0.4857], ["Ga", 0.1667, 0.6667, 0.443], ["Ga", 0.3333, 1.0, 0.443], ["Ga", 0.1667, 0.1667, 0.443], ["Ga", 0.3333, 0.5, 0.443], ["Ga", 0.5, 0.8333, 0.443], ["Ga", 0.5, 0.3333, 0.443], ["Ga", 0.6667, 0.6667, 0.443], ["Ga", 0.8333, 1.0, 0.443], ["Ga", 0.6667, 0.1667, 0.443], ["Ga", 0.8333, 0.5, 0.443], ["Ga", 0.0, 0.8333, 0.443], ["Ga", 1.0, 0.3333, 0.443], ["N", 0.0, 0.5, 0.429], ["N", 0.1667, 0.8333, 0.429], ["N", 0.0, 0.0, 0.429], ["N", 0.1667, 0.3333, 0.429], ["N", 0.3333, 0.6667, 0.429], ["N", 0.3333, 0.1667, 0.429], ["N", 0.5, 0.5, 0.429], ["N", 0.6667, 0.8333, 0.429], ["N", 0.5, 0.0, 0.429], ["N", 0.6667, 0.3333, 0.429], ["N", 0.8333, 0.6667, 0.429], ["N", 0.8333, 0.1667, 0.429], ["Ga", 0.0, 0.5, 0.3862], ["Ga", 0.1667, 0.8333, 0.3862], ["Ga", 0.0, 0.0, 0.3862], ["Ga", 0.1667, 0.3333, 0.3862], ["Ga", 0.3333, 0.6667, 0.3862], ["Ga", 0.3333, 0.1667, 0.3862], ["Ga", 0.5, 0.5, 0.3862], ["Ga", 0.6667, 0.8333, 0.3862], ["Ga", 0.5, 0.0, 0.3862], ["Ga", 0.6667, 0.3333, 0.3862], ["Ga", 0.8333, 0.6667, 0.3862], ["Ga", 0.8333, 0.1667, 0.3862], ["N", 0.1667, 0.6667, 0.3722], ["N", 0.3333, 1.0, 0.3722], ["N", 0.1667, 0.1667, 0.3722], ["N", 0.3333, 0.5, 0.3722], ["N", 0.5, 0.8333, 0.3722], ["N", 0.5, 0.3333, 0.3722], ["N", 0.6667, 0.6667, 0.3722], ["N", 0.8333, 1.0, 0.3722], ["N", 0.6667, 0.1667, 0.3722], ["N", 0.8333, 0.5, 0.3722], ["N", 0.0, 0.8333, 0.3722], ["N", 1.0, 0.3333, 0.3722], ["H", 0.3333, 1.0, 0.3499], ["H", 0.1667, 0.1667, 0.3499], ["H", 0.3333, 0.5, 0.3499], ["H", 0.5, 0.8333, 0.3499], ["H", 0.6667, 0.6667, 0.3499], ["H", 0.6667, 0.1667, 0.3499], ["H", 0.8333, 0.5, 0.3499], ["H", 0.0, 0.8333, 0.3499], ["H", 1.0, 0.3333, 0.3499], ["Ga", 0.0059, 0.5083, 0.9992], ["Ga", 0.1643, 0.8324, 0.0005], ["Ga", 0.9947, 0.9955, 0.9999], ["Ga", 0.1645, 0.3322, 0.0073], ["Ga", 0.3338, 0.6756, 0.9989], ["Ga", 0.3286, 0.1624, 0.9988], ["Ga", 0.492, 0.4954, 0.9979], ["Ga", 0.6644, 0.8343, 0.9985], ["Ga", 0.5011, 0.0004, 0.0008], ["Ga", 0.662, 0.3344, 0.9995], ["Ga", 0.8311, 0.659, 0.9984], ["Ga", 0.8315, 0.1657, 0.0012], ["N", 0.1695, 0.6707, 0.015], ["N", 0.3322, 0.9988, 0.0142], ["N", 0.1656, 0.1658, 0.0147], ["N", 0.3313, 0.5046, 0.0125], ["N", 0.5009, 0.8339, 0.0145], ["N", 0.4922, 0.3318, 0.0139], ["N", 0.6633, 0.6637, 0.0115], ["N", 0.8295, 0.9985, 0.0143], ["N", 0.6672, 0.17, 0.0139], ["N", 0.833, 0.496, 0.0142], ["N", 0.9946, 0.8273, 0.0139], ["N", 0.9993, 0.3361, 0.0146], ["Ga", 0.1672, 0.6676, 0.0569], ["Ga", 0.3332, 0.9996, 0.0566], ["Ga", 0.1671, 0.1648, 0.0574], ["Ga", 0.3355, 0.503, 0.0569], ["Ga", 0.5006, 0.8338, 0.0566], ["Ga", 0.4987, 0.3329, 0.0562], ["Ga", 0.667, 0.6668, 0.0554], ["Ga", 0.8324, 0.9992, 0.0566], ["Ga", 0.6665, 0.1676, 0.0566], ["Ga", 0.8332, 0.4995, 0.0564], ["Ga", 0.9989, 0.8316, 0.0564], ["Ga", 0.9982, 0.3342, 0.0575], ["N", 0.0, 0.5, 0.0708], ["N", 0.1667, 0.8333, 0.0708], ["N", 0.0, 0.0, 0.0708], ["N", 0.1667, 0.3333, 0.0708], ["N", 0.3333, 0.6667, 0.0708], ["N", 0.3333, 0.1667, 0.0708], ["N", 0.5, 0.5, 0.0708], ["N", 0.6667, 0.8333, 0.0708], ["N", 0.5, 0.0, 0.0708], ["N", 0.6667, 0.3333, 0.0708], ["N", 0.8333, 0.6667, 0.0708], ["N", 0.8333, 0.1667, 0.0708], ["Ga", 0.0, 0.5, 0.1135], ["Ga", 0.1667, 0.8333, 0.1135], ["Ga", 0.0, 0.0, 0.1135], ["Ga", 0.1667, 0.3333, 0.1135], ["Ga", 0.3333, 0.6667, 0.1135], ["Ga", 0.3333, 0.1667, 0.1135], ["Ga", 0.5, 0.5, 0.1135], ["Ga", 0.6667, 0.8333, 0.1135], ["Ga", 0.5, 0.0, 0.1135], ["Ga", 0.6667, 0.3333, 0.1135], ["Ga", 0.8333, 0.6667, 0.1135], ["Ga", 0.8333, 0.1667, 0.1135], ["N", 0.1667, 0.6667, 0.1275], ["N", 0.3333, 1.0, 0.1275], ["N", 0.1667, 0.1667, 0.1275], ["N", 0.3333, 0.5, 0.1275], ["N", 0.5, 0.8333, 0.1275], ["N", 0.5, 0.3333, 0.1275], ["N", 0.6667, 0.6667, 0.1275], ["N", 0.8333, 1.0, 0.1275], ["N", 0.6667, 0.1667, 0.1275], ["N", 0.8333, 0.5, 0.1275], ["N", 0.0, 0.8333, 0.1275], ["N", 1.0, 0.3333, 0.1275], ["Ga", 0.1667, 0.6667, 0.1703], ["Ga", 0.3333, 1.0, 0.1703], ["Ga", 0.1667, 0.1667, 0.1703], ["Ga", 0.3333, 0.5, 0.1703], ["Ga", 0.5, 0.8333, 0.1703], ["Ga", 0.5, 0.3333, 0.1703], ["Ga", 0.6667, 0.6667, 0.1703], ["Ga", 0.8333, 1.0, 0.1703], ["Ga", 0.6667, 0.1667, 0.1703], ["Ga", 0.8333, 0.5, 0.1703], ["Ga", 0.0, 0.8333, 0.1703], ["Ga", 1.0, 0.3333, 0.1703], ["N", 0.0, 0.5, 0.1843], ["N", 0.1667, 0.8333, 0.1843], ["N", 0.0, 0.0, 0.1843], ["N", 0.1667, 0.3333, 0.1843], ["N", 0.3333, 0.6667, 0.1843], ["N", 0.3333, 0.1667, 0.1843], ["N", 0.5, 0.5, 0.1843], ["N", 0.6667, 0.8333, 0.1843], ["N", 0.5, 0.0, 0.1843], ["N", 0.6667, 0.3333, 0.1843], ["N", 0.8333, 0.6667, 0.1843], ["N", 0.8333, 0.1667, 0.1843], ["Ga", 0.0, 0.5, 0.2271], ["Ga", 0.1667, 0.8333, 0.2271], ["Ga", 0.0, 0.0, 0.2271], ["Ga", 0.1667, 0.3333, 0.2271], ["Ga", 0.3333, 0.6667, 0.2271], ["Ga", 0.3333, 0.1667, 0.2271], ["Ga", 0.5, 0.5, 0.2271], ["Ga", 0.6667, 0.8333, 0.2271], ["Ga", 0.5, 0.0, 0.2271], ["Ga", 0.6667, 0.3333, 0.2271], ["Ga", 0.8333, 0.6667, 0.2271], ["Ga", 0.8333, 0.1667, 0.2271], ["N", 0.1667, 0.6667, 0.2411], ["N", 0.3333, 1.0, 0.2411], ["N", 0.1667, 0.1667, 0.2411], ["N", 0.3333, 0.5, 0.2411], ["N", 0.5, 0.8333, 0.2411], ["N", 0.5, 0.3333, 0.2411], ["N", 0.6667, 0.6667, 0.2411], ["N", 0.8333, 1.0, 0.2411], ["N", 0.6667, 0.1667, 0.2411], ["N", 0.8333, 0.5, 0.2411], ["N", 0.0, 0.8333, 0.2411], ["N", 1.0, 0.3333, 0.2411], ["H", 0.3333, 1.0, 0.2634], ["H", 0.1667, 0.1667, 0.2634], ["H", 0.3333, 0.5, 0.2634], ["H", 0.5, 0.8333, 0.2634], ["H", 0.6667, 0.6667, 0.2634], ["H", 0.6667, 0.1667, 0.2634], ["H", 0.8333, 0.5, 0.2634], ["H", 0.0, 0.8333, 0.2634], ["H", 1.0, 0.3333, 0.2634], ["Al", 0.7192, 0.1492, 0.8348], ["O", 0.6095, 0.7414, 0.8526], ["O", 0.4841, 0.5105, 0.6526], ["Mg", 0.8209, 0.8424, 0.8361], ["O", 0.8044, 0.1384, 0.6523], ["O", 0.4732, 0.4781, 0.9568], ["O", 0.1488, 0.824, 0.9595], ["Al", 0.8031, 0.4698, 0.766], ["Al", 0.1426, 0.8055, 0.8181], ["Mg", 0.4481, 0.2973, 0.8786], ["O", 0.7572, 0.4466, 0.8035], ["Al", 0.1833, 0.3759, 0.8965], ["O", 0.8737, 0.2972, 0.6937], ["Al", 0.2441, 0.5512, 0.8165], ["O", 0.275, 0.6232, 0.7532], ["O", 0.0279, 0.2767, 0.8736], ["O", 0.8584, 0.0045, 0.9112], ["Al", 0.9857, 0.6746, 0.8773], ["Al", 0.4318, 0.5291, 0.9204], ["Al", 0.2125, 0.7082, 0.6718], ["Al", 0.2093, 0.4551, 0.6895], ["O", 0.3064, 0.1189, 0.9592], ["O", 0.7768, 0.2699, 0.8669], ["O", 0.1391, 0.6602, 0.8015], ["Al", 0.339, 0.1138, 0.822], ["Al", 0.2393, 0.9344, 0.7253], ["O", 0.8647, 0.6283, 0.9062], ["O", 0.3714, 0.4806, 0.8227], ["O", 0.5133, 0.0504, 0.654], ["O", 0.3466, 0.7202, 0.9591], ["O", 0.6644, 0.7937, 0.652], ["Al", 0.4477, 0.7219, 0.7679], ["Al", 0.5937, 0.292, 0.7983], ["Al", 0.7334, 0.7152, 0.7763], ["Al", 0.6402, 0.7822, 0.723], ["Al", 0.4548, 0.907, 0.8174], ["O", 0.8186, 0.636, 0.7558], ["O", 0.6409, 0.3089, 0.7601], ["N", 0.1355, 0.3254, 0.66], ["Al", 0.965, 0.3207, 0.7842], ["O", 0.5708, 0.1693, 0.8242], ["O", 0.8181, 0.6401, 0.6516], ["O", 0.9755, 0.0991, 0.6994], ["Al", 0.6362, 0.4885, 0.9423], ["Al", 0.7963, 0.7685, 0.6704], ["O", 0.5227, 0.7974, 0.7006], ["Al", 0.8592, 0.5165, 0.6666], ["Al", 0.5892, 0.8741, 0.8687], ["Al", 0.5251, 0.2172, 0.7303], ["O", 0.1227, 0.8159, 0.8572], ["O", 0.1853, 0.1336, 0.8069], ["O", 0.2139, 0.8478, 0.65], ["O", 0.3433, 0.388, 0.7588], ["Al", 0.1249, 0.6401, 0.7635], ["Mg", 0.4056, 0.3423, 0.6764], ["Al", 0.4882, 0.8695, 0.9393], ["Al", 0.9817, 0.4402, 0.7165], ["O", 0.1334, 0.9615, 0.9079], ["Al", 0.2009, 0.7148, 0.9387], ["N", 0.6261, 0.6406, 0.9156], ["N", 0.9623, 0.4635, 0.7575], ["O", 0.0906, 0.6455, 0.9061], ["N", 0.0048, 0.9979, 0.9602], ["O", 0.3431, 0.8589, 0.9146], ["O", 0.4995, 0.3506, 0.7152], ["Mg", 0.4978, 0.9439, 0.7179], ["Al", 0.1375, 0.9844, 0.871], ["Al", 0.1452, 0.9769, 0.9448], ["O", 0.6268, 0.404, 0.9055], ["N", 0.0432, 0.5304, 0.9586], ["O", 0.4017, 0.7257, 0.805], ["O", 0.6436, 0.8488, 0.9587], ["N", 0.5683, 0.6569, 0.7548], ["Al", 0.9431, 0.0843, 0.7374], ["N", 0.4363, 0.8827, 0.8576], ["Al", 0.9225, 0.5615, 0.9341], ["O", 0.5962, 0.147, 0.7055], ["O", 0.6179, 0.3313, 0.9606], ["Mg", 0.4835, 0.151, 0.9436], ["Al", 0.9687, 0.3535, 0.943], ["O", 0.3509, 0.168, 0.6537], ["Al", 0.4771, 0.4835, 0.7323], ["O", 0.9922, 0.9999, 0.8583], ["O", 0.6423, 0.0026, 0.8073], ["O", 0.8742, 0.1881, 0.9615], ["Al", 0.2909, 0.3249, 0.7972], ["Al", 0.7223, 0.9848, 0.7743], ["Al", 0.7018, 0.2912, 0.8984], ["O", 0.5456, 0.8973, 0.7575], ["O", 0.7756, 0.9331, 0.7381], ["O", 0.8905, 0.5445, 0.705], ["O", 0.9164, 0.5289, 0.8521], ["O", 0.1043, 0.36, 0.7235], ["O", 0.0161, 0.8386, 0.8042], ["O", 0.6618, 0.6724, 0.6978], ["Al", 0.3996, 0.9936, 0.8827], ["Al", 0.9634, 0.3905, 0.8525], ["O", 0.1058, 0.7695, 0.7412], ["Al", 0.5063, 0.6651, 0.6738], ["O", 0.3368, 0.6612, 0.6558], ["O", 0.6028, 0.478, 0.8549], ["O", 0.8863, 0.2837, 0.8191], ["O", 0.6926, 0.6355, 0.8107], ["Al", 0.9165, 0.088, 0.8756], ["O", 0.5361, 0.1386, 0.9028], ["O", 0.2925, 0.5582, 0.908], ["O", 0.3409, 0.3679, 0.8986], ["O", 0.7196, 0.3497, 0.6539], ["O", 0.3789, 0.5038, 0.7024], ["O", 0.3124, 0.8692, 0.6979], ["O", 0.519, 0.0136, 0.9611], ["O", 0.9296, 0.8204, 0.7011], ["O", 0.582, 0.8652, 0.9072], ["O", 0.9569, 0.9391, 0.6531], ["O", 0.8476, 0.3745, 0.9218], ["Al", 0.7066, 0.831, 0.9243], ["O", 0.0777, 0.2893, 0.9287], ["O", 0.0243, 0.5667, 0.6509], ["O", 0.1584, 0.5262, 0.851], ["Mg", 0.2672, 0.6898, 0.8805], ["O", 0.3148, 0.9465, 0.8088], ["O", 0.4351, 0.2842, 0.804], ["O", 0.2069, 0.0224, 0.6965], ["O", 0.1449, 0.5718, 0.6985], ["Al", 0.7793, 0.5529, 0.834], ["Al", 0.9589, 0.1084, 0.9413], ["Al", 0.9578, 0.2162, 0.675], ["N", 0.3246, 0.0981, 0.8621], ["O", 0.0573, 0.0381, 0.7527], ["Al", 0.3365, 0.0082, 0.6687], ["Al", 0.7072, 0.5877, 0.8876], ["Al", 0.6888, 0.1889, 0.672], ["Al", 0.5442, 0.5816, 0.8343], ["Al", 0.0419, 0.9914, 0.6872], ["O", 0.8766, 0.1571, 0.7651], ["O", 0.8219, 0.8983, 0.7916], ["O", 0.7539, 0.0259, 0.8577], ["O", 0.8381, 0.6992, 0.859], ["Al", 0.0368, 0.9917, 0.789], ["N", 0.1512, 0.3909, 0.7911], ["Al", 0.9322, 0.6991, 0.7247], ["O", 0.8078, 0.5978, 0.9594], ["O", 0.3881, 0.0564, 0.743], ["Al", 0.215, 0.4364, 0.7535]]}, "definitions": "The barrier for holes is the channel's valence edge less the insulator's, and that for electrons is the insulator's conduction edge less the channel's. By our own rule, the glass's valence edge passes over one filled level for every 20 anions, which in oxides usually puts it 0.2 to 0.7 eV under the highest, and with nitrogen can put it further. Its conduction edge passes over up to as many empty levels that are spread over fewer than ten atoms.", "run_times": ["r²SCAN and HSE06 on the channel's crystal (4 atoms): 11 s on 16 vCPUs (Intel Xeon).", "melt, quench and vibrations of the glass with PET-MAD, 6 runs (124 atoms): 2,934 to 4,886 s each on 4 vCPUs (AMD EPYC).", "r²SCAN relaxation of the glass in the DFT code, 6 runs (124 atoms): 130 to 419 s each on 16 vCPUs (Intel Xeon).", "levels of the glass in the DFT code, once with HSE06 and twice with dielectric-dependent PBE0, 6 runs (124 atoms): 230 to 488 s each on 16 vCPUs (Intel Xeon).", "melt and quench of the insulator on the channel with PET-MAD, 10 runs (312 atoms): 1,017 to 2,799 s each on 16 vCPUs (AMD EPYC, Intel Xeon).", "r²SCAN relaxation of the stack in the DFT code, 10 runs (402 atoms): 338 to 903 s each on 16 vCPUs (Intel Xeon)."]}